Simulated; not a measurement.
{"formula": "FeTaNb2Se10", "space_group": "Pm", "property": "Bader charges", "method": {"name": "r²SCAN+rVV10, with Bader's analysis of the density", "program": "our DFT code", "known_error": "In our tests on over 100 crystals, our DFT code's and VASP's mean charges of an element differed by 0.01 e in the median, and by about 0.3 e at most, in perchlorates, where our DFT code's match a calculation with all the electrons."}, "notes": ["Sites are numbered by element in the order of the structure's list, and are given only where an element's atoms differ by 0.05 e or more.", "A Bader charge is not an oxidation state: in a salt it's usually smaller, and in an alloy it also counts how the atoms share the space.", "Our own script averages the atoms' charges, and gives any maximum of the density on a bond between two like atoms of a non-metal or metalloid to those atoms.", "Electrons between the atoms, as in an electride, count as an atom's unless the density has a maximum there.", "The values leave out spin–orbit coupling.", "The remaining notes are on the crystal's structure and ground state.", "Without a U, r²SCAN+rVV10 can turn an insulating sulfide or selenide with moments into a metal, as r²SCAN did GaV₄S₈ in our tests, though most such metals had no gap in HSE06 either.", "r²SCAN+rVV10 can give a metal moments that are too large, or that the real one lacks, and can choose the wrong order."], "caution": "The crystal's structure or ground state is in some doubt; see the notes after the results.", "structure": {"cell": {"a": 9.218, "b": 3.503, "c": 10.546, "beta": 114.74}, "sites": [["Fe", "1a", 0, 0, 0], ["Ta", "1b", 0.0906, 0.5, 0.8245], ["Nb", "1a", 0.2738, 0, 0.5553], ["Nb", "1b", 0.8328, 0.5, 0.279], ["Se", "1a", 0.048, 0, 0.2859], ["Se", "1a", 0.3046, 0, 0.8248], ["Se", "1a", 0.6013, 0, 0.1503], ["Se", "1a", 0.7081, 0, 0.3962], ["Se", "1a", 0.8706, 0, 0.7367], ["Se", "1b", 0.0586, 0.5, 0.5509], ["Se", "1b", 0.2084, 0.5, 0.0813], ["Se", "1b", 0.3902, 0.5, 0.4326], ["Se", "1b", 0.5096, 0.5, 0.6772], ["Se", "1b", 0.8074, 0.5, 1.0088]], "relaxed_in": "r²SCAN+rVV10", "starting_structure": "a calculated one from the Materials Project"}, "values": {"mean_charges_e": {"Fe": 0.75, "Ta": 1.74, "Nb": 1.65, "Se": -0.58}, "charges_of_unlike_sites_e": {"Se1": -0.75, "Se2": -0.82, "Se3": -0.31, "Se4": -0.35, "Se5": -0.8, "Se6": -0.82, "Se7": -0.69, "Se8": -0.33, "Se9": -0.3, "Se10": -0.62}, "mean_basin_volumes_Å3": {"Fe": 11.2, "Ta": 13.3, "Nb": 12.8, "Se": 25.9}}, "ground_state": {"method": "r²SCAN+rVV10", "program": "our DFT code", "energy_above_hull_meV_per_atom": 15, "magnetic_order": "ferromagnetic", "kind_of_order_is_decided_in_this_method": false}, "notes_on_the_results": {"notes": ["The remaining notes are on the crystal's structure and ground state.", "The magnetic order is undecided, since the lowest states are too close to rank with confidence."]}, "run_times": {"this_property": ["Our DFT code, r²SCAN+rVV10 single point with Bader charges (14 atoms, 280 k-points, spin-polarised): 3.6 min on 16 vCPUs (AMD EPYC)."]}}